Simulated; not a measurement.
{"formula": "CuCoF5", "space_group": "Immm", "property": "band gap", "method": {"name": "HSE06, without phonons or spin–orbit coupling", "program": "dft", "known_error": "In our tests on 44 magnetic insulators of 3d metals, HSE06 missed the measured gap, mostly an edge of absorption, by 0.7 eV on average, and was usually too wide."}, "notes": ["Whether the gap is direct is judged in the zone of the magnetic cell, which is twice as large as the crystal's primitive cell and folds its bands.", "Excitations within a partly filled d shell can absorb light far below this gap.", "The remaining notes are on the crystal's structure and ground state.", "r²SCAN+U can choose the wrong magnetic order, or give one to a crystal that really has none."], "caution": "The crystal's structure or ground state is in some doubt; see the notes after the results.", "values": {"band_gap_eV": 2.69, "gap_type": "direct", "least_direct_gap_eV": 2.69, "sizes_of_the_largest_moments_within_atomic_spheres_μB": {"Co": 3.05, "Cu": 0.82, "F": 0.2}}, "structure": {"cell": {"a": 3.578, "b": 6.28, "c": 7.995}, "sites": [["Cu", "2a", 0, 0, 0], ["Co", "2c", 0.5, 0.5, 0], ["F", "2b", 0, 0.5, 0.5], ["F", "4g", 0, 0.3098, 0], ["F", "4i", 0, 0, 0.279]], "relaxed_in": "r²SCAN+U (U = 2.3 eV on Co)", "starting_structure": "a calculated one from the Alexandria database"}, "ground_state": {"method": "r²SCAN+U", "program": "dft", "energy_above_hull_meV_per_atom": 88, "band_gap_eV": 0.68, "magnetic_order": "antiferromagnetic"}, "notes_on_the_results": {"notes": ["The remaining notes are on the crystal's structure and ground state.", "Another structure of this formula, one built by analogy with a form of AgCoF₅, in space group C2/c, lies 71 meV per atom below the crystal."]}, "run_times": {"this_property": ["HSE06 single point with band energies (14 atoms, 45 k-points, bands at 6 k-points, spin-polarised): 34 s on 16 vCPUs (AMD EPYC)."]}}